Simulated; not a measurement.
{"formula": "Sc2Ni2Al", "space_group": "C2/c", "property": "Bader charges", "method": {"name": "r²SCAN, with Bader's analysis of the density", "program": "our DFT code", "known_error": "In our tests on over 100 crystals, our DFT code's and VASP's mean charges of an element differed by 0.01 e in the median, and by about 0.3 e at most, in perchlorates, where our DFT code's match a calculation with all the electrons."}, "notes": ["A Bader charge is not an oxidation state: in a salt it's usually smaller, and in an alloy it also counts how the atoms share the space.", "Our own script averages the atoms' charges, and gives any maximum of the density on a bond between two like atoms of a non-metal or metalloid to those atoms.", "Electrons between the atoms, as in an electride, count as an atom's unless the density has a maximum there."], "caution": "The crystal's structure or ground state is in some doubt; see the notes after the results.", "values": {"mean_charges_e": {"Sc": 1.5, "Ni": -1.84, "Al": 0.67}, "mean_basin_volumes_Å3": {"Sc": 11.5, "Ni": 21.6, "Al": 14.0}}, "structure": {"cell": {"a": 8.921, "b": 5.015, "c": 7.412, "beta": 104.69}, "sites": [["Sc", "8f", 0.1487, 0.1594, 0.1475], ["Ni", "8f", 0.1339, 0.3575, 0.5009], ["Al", "4e", 0, 0.6587, 0.25]], "relaxed_in": "r²SCAN", "starting_structure": "a calculated one from the Alexandria database"}, "ground_state": {"method": "r²SCAN", "program": "our DFT code", "energy_above_hull_meV_per_atom": 9, "magnetic_order": "none"}, "notes_on_the_results": {"notes": ["The remaining notes are on the crystal's structure and ground state.", "The crystal lies 9 meV per atom above another structure of this formula, one built by analogy with a form of Lu₂Ni₂Al, in space group Immm."]}, "run_times": {"this_property": ["Our DFT code, r²SCAN single point with Bader charges (10 atoms, 576 k-points): 20 s on 16 vCPUs (AMD EPYC)."]}}